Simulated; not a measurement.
{"formula": "Cd2CoBr6", "space_group": "P-31m", "property": "electric field gradients and quadrupole couplings", "method": {"name": "r²SCAN+U+rVV10 (U = 2.3 eV on Co)", "program": "dft", "known_error": "In our tests on 74 crystals, none a known magnet or with a U, 83 quadrupole couplings lay typically 10% from the measured ones, but small ones can be far off, and in four salts with nearly degenerate d orbitals Fe's Mössbauer splittings were mostly 1.6 to 3 times too large."}, "notes": ["The gradients are for atoms at rest. Vzz is the tensor's principal value of largest size. A coupling is the size of eQVzz/h, for the isotope's tabulated quadrupole moment Q (Stone, IAEA, INDC(NDS)-0833, 2021).", "The gradients are those of the magnetic state, whose order, uneven filling of the orbitals or slight distortion can give a site a gradient or an asymmetry that the structure's symmetry forbids. Where it makes a site's atoms differ, the largest is given. An NQR line leaves out the hyperfine field of that order, which would split it.", "The remaining notes are on the crystal's structure and ground state.", "In our tests on five chlorides and bromides, the gap in r²SCAN with a U was up to 1.5 eV too narrow.", "r²SCAN+U+rVV10 can choose the wrong magnetic order, or give one to a crystal that really has none."], "caution": "The crystal's structure or ground state is in some doubt; see the notes after the results.", "values": {"sites": {"Cd": {"Vzz_1e21_V_per_m2": 1.32, "asymmetry": 0.0}, "Co": {"Vzz_1e21_V_per_m2": 8.3, "asymmetry": 0.0, "isotope": "59Co", "quadrupole_coupling_size_MHz": 84.3, "highest_NQR_line_MHz": 18.1}, "Br": {"Vzz_1e21_V_per_m2": -4.51, "asymmetry": 0.78, "Vzz_axis": "along c", "isotope": "79Br", "quadrupole_coupling_size_MHz": 33.7, "highest_NQR_line_MHz": 18.5}}}, "structure": {"cell": {"a": 6.776, "c": 6.232}, "sites": [["Cd", "2c", "1/3", "2/3", 0], ["Co", "1a", 0, 0, 0], ["Br", "6k", 0.3164, 0, 0.2432]], "relaxed_in": "r²SCAN+U+rVV10 (U = 2.3 eV on Co)", "starting_structure": "a calculated one, made by putting other elements into a structure from the Materials Project or the Crystallography Open Database and relaxing it with the learned potential PET-OMat"}, "ground_state": {"method": "r²SCAN+U+rVV10", "program": "dft", "energy_above_hull_meV_per_atom": 9, "magnetic_order": "antiferromagnetic"}, "notes_on_the_results": {"notes": ["By Löwdin's projections, Br's p orbital along the axis of Vzz holds 1.88 electrons, and the two across it 1.85 each on average. These counts move charge from anions to cations, so they compare only between sites with like neighbours, and to about 0.03 electron. In our tests an imbalance of under 0.2 electron followed the gradient poorly.", "The remaining notes are on the crystal's structure and ground state.", "The electrons with a U may settle in several states, and this is the lowest that a search found in this cell."]}, "run_times": {"this_property": ["r²SCAN+U+rVV10 single point with electric field gradients (18 atoms, 75 k-points, spin-polarised): 11 s on 16 vCPUs (AMD EPYC).", "r²SCAN+U+rVV10 single point (18 atoms, 75 k-points, spin-polarised): 31 s on 16 vCPUs (Intel Xeon).", "Together these used 11 vCPU-minutes."]}}